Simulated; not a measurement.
{"formula": "NaNbO3", "space_group": "R3c", "property": "Raman spectrum", "method": {"name": "harmonic modes at Γ, from force constants, Born charges and Raman tensors by perturbation theory in r²SCAN, with Placzek's formula for a powder's areas at 532 nm and 300 K, off resonance", "program": "The DFT code, with our own scripts for the modes, their symmetries and their areas", "known_error": "In our tests on 40 insulators, half of 110 measured Raman lines were met within 1.4%, and nine in ten within 7%; the line of largest area was the one that is measured strongest in 8 of 10 crystals (whose spectra we took from memory), and no efficiency was set against a measured one."}, "notes": ["Strongest means of largest area. Widths aren't calculated, and a narrow line may stand taller.", "Only a few kinds of bond are examined in naming a mode's motion, so it may also stretch others.", "Polar modes are given at their transverse frequencies, with only the Raman area that is scattered within about 15 cm⁻¹ of those. Their longitudinal and oblique waves scatter at other frequencies, and are left out of the lines, the total and the shares.", "Stability away from Γ wasn't calculated.", "The remaining notes are on the crystal's structure and ground state.", "In a wide-gap oxide of Ti, V, Nb, Ta, Mo or W, the gap in r²SCAN is typically 0 to 15% below the measured edge of absorption, by our tests."], "caution": "Some of these results are doubtful; see the notes after them.", "structure": {"cell": {"a": 5.488, "c": 13.77}, "sites": [["Na", "6a", 0, 0, 0], ["Nb", "6a", 0, 0, 0.2396], ["O", "18b", 0.0988, 0.3366, 0.3066]], "relaxed_in": "r²SCAN", "starting_structure": "a measured one from the Crystallography Open Database"}, "values": {"lines_allowed_by_symmetry": 13, "strongest_line_cm-1": 234, "strongest_line_percent_of_area": 18, "strongest_line_efficiency_1e-9_per_cm_per_sr": 1400, "total_efficiency_1e-9_per_cm_per_sr": 7800, "lines": [{"frequency_cm-1": 101, "symmetry": "E", "area_percent_of_strongest": 68, "kinetic_energy_and_motion": "O 87%"}, {"frequency_cm-1": 150, "symmetry": "A1", "area_percent_of_strongest": 11, "kinetic_energy_and_motion": "Na 79%, O 18%"}, {"frequency_cm-1": 202, "symmetry": "E", "area_percent_of_strongest": 14, "kinetic_energy_and_motion": "Na 77%"}, {"frequency_cm-1": 205, "symmetry": "E", "area_percent_of_strongest": 2, "kinetic_energy_and_motion": "Na 96%"}, {"frequency_cm-1": 212, "symmetry": "A1", "area_percent_of_strongest": 47, "kinetic_energy_and_motion": "O 85%"}, {"frequency_cm-1": 234, "symmetry": "E", "area_percent_of_strongest": 100, "kinetic_energy_and_motion": "O 62%, Nb 36%"}, {"frequency_cm-1": 258, "symmetry": "E", "area_percent_of_strongest": 27, "kinetic_energy_and_motion": "O 83%"}, {"frequency_cm-1": 266, "symmetry": "A1", "area_percent_of_strongest": 93, "kinetic_energy_and_motion": "O 70%, Nb 29%"}, {"frequency_cm-1": 318, "symmetry": "E", "area_percent_of_strongest": 29, "kinetic_energy_and_motion": "Nb 53%, O 46%; stretches Nb–O"}, {"frequency_cm-1": 428, "symmetry": "E", "area_percent_of_strongest": 4, "kinetic_energy_and_motion": "O 100%"}, {"frequency_cm-1": 557, "symmetry": "E", "area_percent_of_strongest": 55, "kinetic_energy_and_motion": "O 98%; stretches Nb–O"}, {"frequency_cm-1": 611, "symmetry": "A1", "area_percent_of_strongest": 91, "kinetic_energy_and_motion": "O 98%; stretches Nb–O"}, {"frequency_cm-1": 651, "symmetry": "E", "area_percent_of_strongest": "<1", "kinetic_energy_and_motion": "O 83%, Nb 17%; stretches Nb–O"}], "optical_modes_by_where_symmetry_allows_them": {"Raman and infrared": "4A1 + 9E", "neither Raman nor infrared": "5A2"}, "mean_electronic_permittivity": 4.77}, "ground_state": {"method": "r²SCAN", "program": "dft", "energy_above_hull_meV_per_atom": 0, "magnetic_order": "none"}, "notes_on_the_results": {"notes": ["The line at 266 cm⁻¹ is 93% as strong as the strongest, so a small error could make them change places."]}, "run_times": {"this_property": ["r²SCAN DFPT Γ-point phonons, permittivity and Born charges with their ground state (10 atoms, 108 k-points, further k-points of its own for the field's response): 39 s on 4 vCPUs (Intel Xeon 6975P-C).", "r²SCAN DFPT Raman tensors and χ⁽²⁾ with their ground state (10 atoms, 3×3×3 k-mesh, 4×4×4 k-mesh for the density and further k-points of its own for the field's response): 25 s on 16 vCPUs (AMD EPYC).", "Together these used 9.3 vCPU-minutes."]}}